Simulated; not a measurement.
{"formula": "Mg14MnAl", "space_group": "Amm2", "property": "orbital make-up of the electronic states", "method": {"name": "r²SCAN, with Löwdin's projections of the states", "program": "our DFT code", "known_error": "In our tests on 61 crystals, our DFT code and VASP agreed within 0.05 eV on a centre and 1 point on a share nine times in ten, but another choice of orbitals often changes a share by 10 to 60% of itself, and typically moves a centre by 0.1 eV, or by 0.3 for an early metal's d and 0.7 for a metal's p."}, "notes": ["Our DFT code projects the states on free atoms' orbitals, made orthogonal by Löwdin's method, and our own script averages over energy, so counts and shares are approximate.", "A shell's centre is the mean energy of the middle 80% of its filled states, over all its element's atoms, and its marks are the means around their 10% and 90% points. Its count includes its share of the bonds, so a formally empty shell has one too.", "Energies are from the Fermi level, and states are counted down to −12 eV, or −17 for Al 3p. A shell may have gaps between its marks, so its centre is a mean and needn't be a level. Weight in a distant band can pull a mark far out, and the centre too.", "Densities of states are of both spins, and are converged to about 5%, except beside narrow peaks and in dips. Those at the Fermi level are averaged over about 0.1 eV, so beside a steep edge they take in its tail.", "The remaining notes are on the crystal's structure and ground state.", "r²SCAN can give a metal moments that are too large, or that the real one lacks, and can choose the wrong order."], "caution": "Some of these results are doubtful; see the notes after them.", "structure": {"cell": {"a": 10.106, "b": 6.248, "c": 10.877}, "sites": [["Mg", "2a", 0, 0, 0.0001], ["Mg", "2a", 0, 0, 0.5], ["Mg", "4c", 0.2533, 0, 0.1656], ["Mg", "4c", 0.2535, 0, 0.6647], ["Mg", "4d", 0, 0.2503, 0.7517], ["Mg", "4e", 0.5, 0.2489, 0.7486], ["Mg", "8f", 0.2605, 0.2483, 0.4189], ["Mn", "2b", 0.5, 0, 0.5028], ["Al", "2b", 0.5, 0, 0.0016]], "relaxed_in": "r²SCAN", "starting_structure": "a calculated one from the Alexandria database"}, "values": {"filled_shells": {"Mn 3d": {"electrons_per_atom": 5.6, "centre_eV": -3.47, "lower_mark_eV": -4.0, "upper_mark_eV": -1.4}, "Al 3p": {"electrons_per_atom": 3.5, "centre_eV": -2.66, "lower_mark_eV": -5.1, "upper_mark_eV": -0.7}}, "states_at_the_fermi_level_per_eV_per_atom": 0.4, "mean_states_per_eV_per_atom_in_ranges_from_the_fermi_level": {"−1.5 to 0 eV": 0.39, "−0.3 to 0 eV": 0.39, "0 to 0.3 eV": 0.4, "0 to 1.5 eV": 0.47}, "shares_at_the_fermi_level_percent": {"Mn 3d": 10, "Al 3p": 6, "the rest": 83}, "states_at_the_fermi_level_per_eV_per_atom_of_its_element": {"Mn 3d": 0.67, "Al 3p": 0.42}}, "ground_state": {"method": "r²SCAN", "program": "our DFT code", "energy_above_hull_meV_per_atom": 65, "magnetic_order": "ferromagnetic"}, "notes_on_the_results": {"notes": ["Within 1.5 eV of the Fermi level the density of states, per eV and atom and averaged over about 0.1 eV, is highest (0.55) at the upper end of that range. Within 1.5 eV of the Fermi level it is lowest (0.34) at −0.50 eV.", "The rest of the states lies in shells that aren't named, such as most elements' outer s, or in no orbital, as between the atoms. At the Fermi level it is so large that the named shells are a poor description. Most metals' empty p shells aren't projected on, so their neighbours' counts and shares take in part of that weight."]}, "run_times": {"this_property": ["Our DFT code, r²SCAN single point with density of states, 2 runs (16 atoms, 1,008-point k-mesh for the density of states, spin-polarised): 5.5 min (196 k-points) and 8.6 min (600 k-points) on 16 vCPUs (Intel Xeon)."]}}